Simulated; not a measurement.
{"formula": "Mg3Cu4Al2", "space_group": "C2/m", "property": "Bader charges", "method": {"name": "r²SCAN, with Bader's analysis of the density", "program": "our DFT code", "known_error": "In our tests on over 100 crystals, our DFT code's and VASP's mean charges of an element differed by 0.01 e in the median, and by about 0.3 e at most, in perchlorates, where our DFT code's match a calculation with all the electrons."}, "notes": ["Sites are numbered by element in the order of the structure's list, and are given only where an element's atoms differ by 0.05 e or more.", "A Bader charge is not an oxidation state: in a salt it's usually smaller, and in an alloy it also counts how the atoms share the space.", "Our own script averages the atoms' charges, and gives any maximum of the density on a bond between two like atoms of a non-metal or metalloid to those atoms.", "Electrons between the atoms, as in an electride, count as an atom's unless the density has a maximum there."], "caution": "The crystal's structure or ground state is in some doubt; see the notes after the results.", "structure": {"cell": {"a": 8.721, "b": 5.057, "c": 12.195, "beta": 90.6}, "sites": [["Mg", "4i", 0.1633, 0, 0.2175], ["Mg", "4i", 0.1661, 0, 0.46], ["Mg", "4i", 0.4939, 0, 0.1298], ["Cu", "4e", 0.25, 0.25, 0], ["Cu", "4i", 0.3362, 0, 0.6635], ["Cu", "8j", 0.0853, 0.2497, 0.6648], ["Al", "2a", 0, 0, 0], ["Al", "2d", 0, 0.5, 0.5], ["Al", "4i", 0.1772, 0, 0.8276]], "relaxed_in": "r²SCAN", "starting_structure": "a calculated one from the Materials Project"}, "values": {"mean_charges_e": {"Mg": 1.57, "Cu": -1.41, "Al": 0.47}, "charges_of_unlike_sites_e": {"Cu1": -1.68, "Cu2": -1.36, "Cu3": -1.29, "Al1": 0.09, "Al2": 0.8, "Al3": 0.49}, "mean_basin_volumes_Å3": {"Mg": 6.2, "Cu": 21.4, "Al": 15.2}}, "ground_state": {"method": "r²SCAN", "program": "our DFT code", "energy_above_hull_meV_per_atom": 0, "magnetic_order": "none"}, "notes_on_the_results": {"notes": ["The remaining notes are on the crystal's structure and ground state.", "Learned potentials relaxed some other structures of this formula and put them higher, and DFT didn't calculate them, so one may still be lower."]}, "run_times": {"this_property": ["Our DFT code, r²SCAN single point with Bader charges (18 atoms, 336 k-points): 56 s on 16 vCPUs (Intel Xeon)."]}}